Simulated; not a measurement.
{"formula": "LiBaB9O15", "space_group": "R-3c", "property": "the gap in a hybrid made for molecules, with unscreened exchange at long range", "method": {"name": "a long-range corrected hybrid, starting from the crystal as relaxed in r²SCAN", "program": "dft", "settings": {"hybrid": "LC-wPBE"}, "run_in": "LC-ωPBE", "as_run": ["The DFT code calculated the crystal as relaxed in r²SCAN, with no atom moved, in LC-ωPBE, which has no exact exchange at short range and 100% at long range, on PBE."], "in_general": "CAM-B3LYP (Yanai et al., 2004) and LC-ωPBE (Vydrov and Scuseria, 2006) lack a crystal's screening. Spin–orbit coupling and zero-point motion are left out. Allowing for those, in our tests CAM-B3LYP's gaps were 1 to 3 eV too wide in semiconductors and main-group oxides, and LC-ωPBE's 4 to 5, reaching 5 and 7 with partly filled d shells. CAM-B3LYP was within about 1 eV in alkali halides and alkaline-earth fluorides. The DFT code gives the levels and the moments. Our own scripts find the band edges, taking levels between the k-mesh's points from a like hybrid of shorter range."}, "notes": ["The DFT code calculated the crystal as relaxed in r²SCAN, with no atom moved, in LC-ωPBE, which has no exact exchange at short range and 100% at long range, on PBE."], "structure": {"cell": {"a": 11.019, "c": 17.066}, "sites": [["Li", "6a", 0, 0, 0.25], ["Ba", "6b", 0, 0, 0], ["B", "18e", 0.4309, 0, 0.25], ["B", "36f", 0.0652, 0.2688, 0.1888], ["O", "18e", 0.1725, 0, 0.25], ["O", "36f", 0.0158, 0.2686, 0.9723], ["O", "36f", 0.1056, 0.5513, 0.7936]], "relaxed_in": "r²SCAN", "starting_structure": "a measured one from the Crystallography Open Database"}, "values": {"band_gap_by_LC-ωPBE_in_eV": 13.05}, "notes_on_the_results": {"notes": ["Band gap (LC-ωPBE): 13.05 eV, direct, at Γ. r²SCAN's own gap is 6.23 eV, and direct."]}, "run_times": {"this_calculation": ["LC-ωPBE single point (52 atoms, 3×3×3 k-mesh): 3.6 min on 16 vCPUs (AMD EPYC).", "The DFT code, double-range-separated hybrid single point with band energies (52 atoms, 3×3×3 k-mesh, bands at 3 k-points): 12 min on 16 vCPUs (Intel Xeon).", "Together these used 4.0 vCPU-hours."]}}